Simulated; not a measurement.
{"formula": "AgZnGaTe3", "space_group": "Cm", "property": "band gap under pressure", "method": {"name": "r²SCAN+rVV10, from cells of slightly less and more volume with the shape and atoms relaxed, at 0 K", "program": "dft", "known_error": "In our tests of r²SCAN on nine mostly stiff crystals without moments, the gap's dE/d ln V was on average 1.0 eV from the measured one and its dE/dP 7 meV per GPa, though a soft crystal's error per GPa can be many times that."}, "notes": ["The slopes leave out spin–orbit coupling, which can change them.", "The remaining notes are on the crystal's structure and ground state.", "r²SCAN+rVV10 puts Cu's and Ag's filled d levels too high, so such a compound's gap is typically 0.6 to 1.1 eV too narrow, and can close.", "With spin–orbit coupling a gap in r²SCAN+rVV10 is usually too narrow, so it needn't be nearer the real one than the gap without."], "values": {"gap_slope_with_pressure_meV_per_GPa": 63.2, "gap_slope_with_log_volume_eV": -3.15, "least_direct_gap_slope_with_log_volume_eV": -3.07, "hydrostatic_bulk_modulus_GPa": 49.8}, "structure": {"cell": {"a": 14.475, "b": 4.325, "c": 6.264, "beta": 115.54}, "sites": [["Ag", "2a", 0, 0, 0], ["Zn", "2a", 0.3327, 0, 0.3272], ["Ga", "2a", 0.6645, 0, 0.6748], ["Te", "2a", 0.1719, 0, 0.4286], ["Te", "2a", 0.4971, 0, 0.7254], ["Te", "2a", 0.8269, 0, 0.0819]], "relaxed_in": "r²SCAN+rVV10", "starting_structure": "a calculated one, made by putting other elements into a structure from the Materials Project or the Crystallography Open Database and relaxing it with the learned potential PET-OMat"}, "ground_state": {"method": "r²SCAN+rVV10", "program": "dft", "energy_above_hull_meV_per_atom": 17, "band_gap_eV": 0.51, "band_gap_with_spin_orbit_eV": 0.4, "magnetic_order": "none"}, "notes_on_the_results": {"notes": ["With 2% less and more volume (steps of 0.02 in ln V), and the shape and atoms relaxed, the pressure changes by +1.04 and −0.95 GPa, which is a bulk modulus of 49.8 GPa. Each 1% of volume changes a by 0.32%, b by 0.38% and c by 0.31%, and the angles too.", "The r²SCAN+rVV10 gap changes by +63 meV when squeezed and by −63 meV when stretched, so dE/d ln V is −3.15 eV and dE/dP is 63.2 meV per GPa.", "The least direct gap changes by +62 meV when squeezed and by −61 meV when stretched, so its dE/d ln V is −3.07 eV and its dE/dP is 61.6 meV per GPa."]}, "run_times": {"this_property": ["r²SCAN+rVV10 relaxation in a fixed cell, 7 runs (6 atoms, 192 k-points): from 13 s (3 steps) to 30 s (5 steps) on 16 vCPUs, summing to 2.1 min.", "r²SCAN+rVV10 single point with band energies, 3 runs (6 atoms, 135 k-points, bands at 63 k-points): 16 to 18 s each on 4 vCPUs (AMD EPYC), summing to 52 s.", "Together these used 37 vCPU-minutes."]}}